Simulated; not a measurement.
{"formula": "La2CoAg", "space_group": "P2_1/m", "property": "magnetic moments under pressure", "method": {"name": "r²SCAN, from cells of slightly less and more volume with the shape and atoms relaxed, at 0 K", "program": "dft", "known_error": "In our tests of r²SCAN on three strongly magnetic metals, the net moment's fall with pressure was within 12% of the measured one in two of them, but three times too small in YFe₂, and in 29 crystals whose d ln m/d ln V was 1 or more, another meta-GGA found no magnetic order in half, and typically differed by a factor of two in the rest."}, "notes": ["The remaining notes are on the crystal's structure and ground state.", "r²SCAN puts the magnetic metals Cr, Fe and Co too low in energy beside many of their compounds, so one that has been made can seem unstable, most of all where that element is among its competing phases.", "r²SCAN can give a metal moments that are too large, or that the real one lacks, and can choose the wrong order."], "caution": "The crystal's structure or ground state is in some doubt; see the notes after the results.", "structure": {"cell": {"a": 5.885, "b": 4.582, "c": 8.315, "beta": 112.46}, "sites": [["La", "2e", 0.02, 0.25, 0.2706], ["La", "2e", 0.5649, 0.25, 0.8435], ["Co", "2e", 0.1357, 0.25, 0.9618], ["Ag", "2e", 0.6217, 0.25, 0.4654]], "relaxed_in": "r²SCAN", "starting_structure": "a calculated one from the Alexandria database"}, "values": {"log_moment_slope_with_log_volume": 2.94, "hydrostatic_bulk_modulus_GPa": 43.6}, "ground_state": {"method": "r²SCAN", "program": "dft", "energy_above_hull_meV_per_atom": 68, "magnetic_order": "antiferromagnetic"}, "notes_on_the_results": {"notes": ["With 2% less and more volume (steps of 0.02 in ln V), and the shape and atoms relaxed, in the same magnetic order, the pressure changes by +0.91 and −0.84 GPa, which is a bulk modulus of 43.6 GPa. Each 1% of volume changes a by 0.30%, b by 0.38% and c by 0.30%, and the angles too.", "The integral of the spin density's size, which is 0.61 μB per atom, changes by −6.27% when squeezed and by +5.50% when stretched, so d ln m/d ln V is 2.94.", "The remaining notes are on the crystal's structure and ground state.", "Learned potentials relaxed some other structures of this formula and put them higher, and DFT didn't calculate them, so one may still be lower."]}, "run_times": {"this_property": ["r²SCAN relaxation in a fixed cell, 9 runs (16 atoms, 240 k-points, spin-polarised): from 1.8 min (2 steps) to 3.1 min (4 steps) on 16 vCPUs (AMD EPYC), summing to 21 min."]}}